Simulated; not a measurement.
{"formula": "Fe2AlGe", "space_group": "P4/mmm", "property": "surface energy and work function", "of": {"face": "(0 0 1)", "termination": "half a plane of Fe, with AlGe at 1.50 Å beneath it as cut"}, "method": {"name": "r²SCAN on a slab", "program": "dft", "known_error": "In our r²SCAN tests on four faces of Fe and Ni, work functions were 0.25 to 1.0 eV too low, and Fe's mean surface energy matched measurement; other magnets' are untested."}, "notes": ["The slab was started in the crystal's magnetic order, and no other was tried at the face.", "The surface stress is rough: in our test on one face of a metal, it went from 0.8 to 1.9 N/m with the mesh and the thickness.", "The moments are sizes, for each element's outermost atoms, however deep those lie. Each is within a sphere whose radius is about 0.4 of its atom's shortest bond, so a change in that bond at the face changes the value by that alone.", "The cut leaves half of one plane on each side, and a face that ends in a whole plane can have very different values.", "The cut breaks 24.5 Fe–Al (2.52 Å), 24.5 Fe–Ge (2.52 Å) and 12.3 Fe–Fe (2.86 Å) bonds per nm², for the two new faces together.", "The slab is bare and stoichiometric. A learned potential (PET-OMat) chose its cut and starting positions, from which r²SCAN relaxed it. A reconstruction may have been missed, and no other thickness was tried.", "The remaining notes are on the crystal's structure and ground state.", "r²SCAN puts the magnetic metals Cr, Fe and Co too low in energy beside many of their compounds, so one that has been made can seem unstable, most of all where that element is among its competing phases.", "r²SCAN can give a metal moments that are too large, or that the real one lacks, and can choose the wrong order."], "caution": "Some of these results are doubtful; see the notes after them.", "structure": {"cell": {"a": 4.04, "c": 3.002}, "sites": [["Fe", "2e", 0, 0.5, 0.5], ["Al", "1a", 0, 0, 0], ["Ge", "1c", 0.5, 0.5, 0]], "relaxed_in": "r²SCAN", "starting_structure": "a calculated one from the Alexandria database", "slab": {"atoms": 32, "thickness_A": 12.0, "surface_cell": {"a": 4.04, "b": 8.08, "gamma": 90.0}}}, "values": {"surface_energy_J_per_m2": 1.8, "work_function_eV": 4.17, "tensile_surface_stress_averaged_over_directions_N_per_m": -1.0, "outer_atoms_move_out_from_slab_middle_A": {"Fe": -0.31}, "moment_within_spheres_of_topmost_atoms_μB": {"Fe": 2.67}, "their_moment_within_spheres_in_the_crystal_μB": {"Fe": 1.91}}, "ground_state": {"method": "r²SCAN", "program": "dft", "energy_above_hull_meV_per_atom": 175, "magnetic_order": "antiferromagnetic", "kind_of_order_is_decided_in_this_method": false}, "notes_on_the_results": {"notes": ["Those differ slightly, which adds to the error of any difference between the runs, and can by itself fail a check.", "Another cut of this face gives 1.89 J/m², as the mean of its two sides.", "Another cut of this face gives 1.74 J/m².", "The remaining notes are on the crystal's structure and ground state.", "The magnetic order is undecided, since a last start reached a state below the one that is given, and no other orders were tried there.", "Relaxed from the opposed order's symmetrised structure and larger moments, the crystal reaches a state with parallel spins that lies 33 meV per Fe below the state that is given."]}, "run_times": {"this_property": ["The learned potential PET-OMat, first guess at the structure, which DFT may not use (4 atoms): 8 s on 4 vCPUs (AMD EPYC).", "The learned potential PET-OMat, screening and relaxations of candidate slabs, 3 runs (at most 96 atoms): from 19 s (1 face) to 2.3 min (13 faces) on 16 vCPUs (AMD EPYC), summing to 3.2 min.", "r²SCAN relaxation in a fixed cell, 4 runs (spin-polarised, cell with vacuum): from 35 s (12 atoms, 108 k-points, 6 steps) to 3.2 min (24 atoms, 64 k-points, 13 steps) on 16 vCPUs (AMD EPYC), summing to 6.7 min.", "r²SCAN single point, 8 runs (spin-polarised): from 14 s (4 atoms, 4,284 k-points) to 5.1 min (24 atoms, 121 k-points, cell with vacuum) on 16 vCPUs, summing to 11 min.", "r²SCAN relaxation in a fixed cell (16 atoms, 81 k-points, spin-polarised, cell with vacuum, 6 steps): 3.4 min on 16 vCPUs (AMD EPYC).", "r²SCAN single point (16 atoms, 196 k-points, spin-polarised, cell with vacuum): 2.4 min on 16 vCPUs (AMD EPYC).", "Together these used 7.0 vCPU-hours.", "These runs were for 5 cuts of its faces together."]}}